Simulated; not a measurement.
{"formula": "NbFe3B2", "space_group": "Cmmm", "property": "optical response and colour of a metal", "method": {"name": "r²SCAN", "program": "dft", "known_error": "In our tests on 21 metals, its reflectance near 633 nm missed the measured one by 4 percentage points in the median, but by 19 to 28 in copper, TiN and AuAl₂, and in an earlier test by 38 in VN."}, "notes": ["The spectrum is that of independent particles, without local fields or spin–orbit coupling. The free electrons' damping isn't calculated, but taken as 0.1 eV. The transitions between bands are smeared by 0.1 eV, and their lifetimes, which would smooth peaks and dips, are left out.", "A reflectance is a flat surface's at normal incidence, and the colour is that of its mirror reflection in daylight. They and ε are means over polarisations. The film is free-standing and has that mean ε, and the sunlight is AM1.5G. The sphere is far smaller than the wavelength, and a value for a range is a mean over photon energy.", "These are the figures of the magnetic order that is given, and can change much with that order. The plasma energy and colour can be far off if the moments are false.", "The lowest plasmon is taken as the first energy at which ε₁ rises through zero with an ε₂ under 2, or under 5 if that zero is sharp. The strongest peak of energy loss can lie far higher. Over 8 eV ε₁ often grazes zero, so the plasmon can be many eV wide, and another zero could have counted. Its energy hasn't been tested against measurement.", "The remaining notes are on the crystal's structure and ground state.", "r²SCAN puts the magnetic metals Cr, Fe and Co too low in energy beside many of their compounds, so one that has been made can seem unstable, most of all where that element is among its competing phases.", "r²SCAN can give a metal moments that are too large, or that the real one lacks, and can choose the wrong order."], "caution": "The crystal's structure or ground state is in some doubt; see the notes after the results.", "structure": {"cell": {"a": 4.717, "b": 8.854, "c": 2.936}, "sites": [["Nb", "2a", 0, 0, 0], ["Fe", "2c", 0.5, 0, 0.5], ["Fe", "4f", 0.25, 0.25, 0.5], ["B", "4i", 0, 0.3448, 0]], "relaxed_in": "r²SCAN", "starting_structure": "a calculated one from the Alexandria database"}, "values": {"unscreened_plasma_energy_of_free_electrons_eV": 4.11, "least_unscreened_plasma_energy_over_polarisations_eV": 3.11, "polarisation_of_plasmon_and_onset": "along c", "lowest_plasmon_eV": 22.53, "interband_onset_eV": null, "reflectance_percent": {"450 nm": 49, "550 nm": 55, "633 nm": 55, "650 nm": 55}, "permittivity_at_633_nm": {"ε1": 1.6, "ε2": 22}, "interband_ε2": {"0.5 eV": 72, "0.75 eV": 61, "1 eV": 41, "1.25 eV": 32, "1.5 eV": 26, "2 eV": 22, "3 eV": 15, "5 eV": 11}, "colour_CIELAB": {"L*": 79, "a*": 0, "b*": 5, "C*": 5}, "sunlight_absorbed_by_an_opaque_piece_percent": 41, "daylight_through_a_10_nm_film_percent": 21, "width_of_hyperbolic_range_eV": 0.0, "absorption_of_a_small_sphere_in_water_um2_per_um3": {"400 to 700 nm": 14, "700 to 1350 nm": 4.5}, "mean_interband_ε2_from_800_to_2500_nm": 45}, "ground_state": {"method": "r²SCAN", "program": "dft", "energy_above_hull_meV_per_atom": 242, "magnetic_order": "ferrimagnetic"}, "notes_on_the_results": {"notes": ["The free electrons' plasma energy is 4.11 eV (4.1 along a, 3.1 along b and 4.9 along c). The plasmon is given for light polarised along c, where the crystal conducts best. That polarisation's ε₁ first rises through zero at 2.44 eV, but with an ε₂ of 15 that is too damped to count as a plasmon. The lowest zero that is sharp, or has little loss, is the plasmon at 22.53 eV.", "For light polarised along c, the ε₂ of the transitions between bands is already over 1 at 0.3 eV, the lowest energy that is looked at, so no onset is given. A clear window, in which it stays under 1 just above the plasmon, is looked for only where the plasmon lies under 5 eV.", "At 633 nm, by axis, ε is 3.8 + 26i along a, 4.8 + 24i along b and −3.9 + 18i along c. Depending on the polarisation, it reflects 55% along a, 54% along b and 56% along c, a contrast of 3 points by the unrounded values.", "The absorption of a small sphere of it in water has no strong, clear peak between 0.5 and 5 eV, but rises to 47 μm² per μm³ by 5 eV. The sphere's plasmon needs ε₁ near −3.5 and a small ε₂.", "From 0.43 eV to 3.32 eV, ε₁ is negative for one polarisation and positive for another, and that is the widest of several such stretches. But to count as hyperbolic it has to be larger in size than ε₂ in both, and no such range is 0.05 eV wide. Within that stretch it comes nearest at 0.71 eV, where ε is −9.2 + 56i along a, 15 + 45i along b and −43 + 105i along c.", "The remaining notes are on the crystal's structure and ground state.", "The crystal's relaxation began in space group P6/mmm with 6 atoms in the primitive cell, and didn't keep that symmetry.", "Against the structure on which the magnetic orders were first compared, the lowest one's relaxation strains the crystal by up to 5.6% and shifts atoms by up to 0.10 Å."]}, "run_times": {"this_property": ["r²SCAN single point with independent-particle optics (6 atoms, 1,800 k-points, 78 bands, k·p interpolation between the k-points, spin-polarised): 2.1 min on 16 vCPUs (Intel Xeon)."]}}